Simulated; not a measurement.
{"material": "amorphous Ta₀.₉Si₀.₁O₂.₄₅ on InGaAs₂", "family": "amorphous insulators on silicon, germanium and other cubic channels", "design": {"channel": "InGaAs2", "host": "Ta", "guest": "Si", "share": 0.1, "nitrogen": 0}, "what": "one periodic stack of amorphous Ta₀.₉Si₀.₁O₂.₄₅ and InGaAs₂(001), with two interfaces", "formula": "Ga24In24Ta36As40O110Si4", "method": "A stack is periodic, with two abrupt interfaces on InGaAs₂(001), and has no native oxide, interlayer, hydrogen or fixed charge. Both of the channel's faces end in Ga and In. The insulator has just enough extra anions to take the electrons of the faces' cut bonds. The channel is an unstrained, ordered cell of eight atoms, and not a random alloy. The insulator was melted and quenched between the faces by the learned potential PET-MAD, with every mass set to 25 u, under restraints that keep the channel whole, its back bonds free of anions, the anions apart and the film unpolarised. Then r²SCAN relaxed it for up to about eight steps at one k-point, with the channel's inner planes held, and lined up the two sides by the potentials at their atoms. The insulator's edges are medians over 6 cells of the glass alone, which PET-MAD quenched and r²SCAN relaxed. They are from PBE0 with 1/ε∞ of exact exchange, in one snapshot of PET-MAD's zero-point and 300 K vibrations. The channel's edges are HSE06's at r²SCAN's lattice, with the valence edge raised as spin–orbit coupling raises r²SCAN's. The code is our DFT code, but for the channel's lattice and spin–orbit shift and the glass's ε∞, which are VASP's.", "check_against_measurements": {"summary": "This method failed its check, against internal photoemission from one group on 12 channels and photoemission from seven groups on silicon. Between channels, a change in the insulator's conduction edge over the channel's valence edge was 0.68 eV off (root mean square), where 0.5 was allowed and predicting no change gives 0.70. A change of insulator was 0.69 eV off for electrons, against 0.64, and 0.87 for holes, against 0.92. Without silica, both were about twice as far off as predicting no change. Against internal photoemission, the conduction edges of insulators other than silica lay 0.5 eV too low on silicon, on average, and 0.5 eV too high on germanium. Barriers for holes were 0.7 eV too high on average, and Al₂O₃'s and HfO₂'s on silicon 0.9 to 2.3 eV too high. Nine of the alloy channels weren't compared, SiGe among them. The channel's gap, which the barrier for electrons subtracts, is unchecked, as are the density, the permittivity and the bonds.", "properties": {}}, "caveats": ["The potential feels no long-range field, and it sets where the ions near the interface end up, and so the interface's dipole. Melting eight pairs again in r²SCAN moved their mean barriers by up to 0.7 eV, and the standard errors leave that out.", "A stack has a gap if r²SCAN gives it over 0.3 eV at its one k-point. The others are averaged in, and the mean is unsound if they are the majority.", "By our own rule, a cell is partly crystallised if its cations' strongest Bragg peak is over half a perfect crystal's. Glassy ones have 0.15 to 0.4 of it, and some lie between.", "The hybrid's gaps of these glasses can miss those of real films by about 2 eV either way. Silica's is 9.9 eV against a measured 8.9 (Afanas'ev and Stesmans, 2000)."], "this_stack": {"electron_barrier_ev": 1.932, "hole_barrier_ev": 3.336, "r2scan_gap_at_one_k_point_ev": 1.491}, "mean_of_all_stacks": {"electron_barrier_ev": 1.94, "hole_barrier_ev": 3.328, "percent_with_a_gap": 100.0}, "partly_crystallised": false, "strongest_bragg_peak_of_the_cations": 0.207, "mean_atom_of_the_channel_faces": {"bonds_to_insulator_anions": 2.562, "bonds_to_insulator_cations": 0.125, "bonds_along_the_face": 0.0, "share_with_under_four_bonds": 0.0}, "largest_force_left_ev_angstrom": 0.071, "quench_ps": 14.1, "structure_from_learned_potential": {"lattice_angstrom": [[11.782, 0.0, 0.0], [0.0, 11.782, 0.0], [0.0, 0.0, 33.289]], "sites_fractional": [["Ga", 0.0495, 0.0273, 0.447], ["In", 0.2846, 0.2602, 0.4602], ["Ga", 0.0013, 0.4861, 0.4181], ["In", 0.2049, 0.7289, 0.455], ["Ga", 0.5268, 0.0046, 0.4361], ["In", 0.7455, 0.2357, 0.4409], ["Ga", 0.481, 0.508, 0.4359], ["In", 0.7408, 0.709, 0.4523], ["As", 0.1381, 0.3504, 0.3957], ["As", 0.3968, 0.1387, 0.4006], ["As", 0.1169, 0.8717, 0.4012], ["As", 0.3706, 0.6441, 0.3982], ["As", 0.6109, 0.3731, 0.3997], ["As", 0.9038, 0.1302, 0.3995], ["As", 0.6248, 0.8548, 0.3991], ["As", 0.873, 0.6295, 0.3939], ["Ga", 0.0044, 0.2503, 0.352], ["In", 0.2559, 0.0041, 0.3574], ["Ga", 0.0005, 0.7571, 0.3537], ["In", 0.2542, 0.5022, 0.3547], ["Ga", 0.5006, 0.2519, 0.3526], ["In", 0.7544, 0.9985, 0.3568], ["Ga", 0.4985, 0.7496, 0.3537], ["In", 0.7427, 0.4946, 0.3528], ["As", 0.1151, 0.125, 0.3097], ["As", 0.385, 0.375, 0.3097], ["As", 0.1151, 0.625, 0.3097], ["As", 0.385, 0.875, 0.3097], ["As", 0.6151, 0.125, 0.3097], ["As", 0.885, 0.375, 0.3097], ["As", 0.6151, 0.625, 0.3097], ["As", 0.885, 0.875, 0.3097], ["Ga", 0.0, 0.0, 0.2654], ["In", 0.25, 0.25, 0.2654], ["Ga", 0.0, 0.5, 0.2654], ["In", 0.25, 0.75, 0.2654], ["Ga", 0.5, 0.0, 0.2654], ["In", 0.75, 0.25, 0.2654], ["Ga", 0.5, 0.5, 0.2654], ["In", 0.75, 0.75, 0.2654], ["As", 0.1151, 0.375, 0.2212], ["As", 0.385, 0.125, 0.2212], ["As", 0.1151, 0.875, 0.2212], ["As", 0.385, 0.625, 0.2212], ["As", 0.6151, 0.375, 0.2212], ["As", 0.885, 0.125, 0.2212], ["As", 0.6151, 0.875, 0.2212], ["As", 0.885, 0.625, 0.2212], ["Ga", 0.0, 0.25, 0.177], ["In", 0.25, 0.0, 0.177], ["Ga", 0.0, 0.75, 0.177], ["In", 0.25, 0.5, 0.177], ["Ga", 0.5, 0.25, 0.177], ["In", 0.75, 0.0, 0.177], ["Ga", 0.5, 0.75, 0.177], ["In", 0.75, 0.5, 0.177], ["As", 0.1151, 0.125, 0.1327], ["As", 0.385, 0.375, 0.1327], ["As", 0.1151, 0.625, 0.1327], ["As", 0.385, 0.875, 0.1327], ["As", 0.6151, 0.125, 0.1327], ["As", 0.885, 0.375, 0.1327], ["As", 0.6151, 0.625, 0.1327], ["As", 0.885, 0.875, 0.1327], ["Ga", 0.9984, 0.0007, 0.0873], ["In", 0.2561, 0.2446, 0.0875], ["Ga", 0.9985, 0.4998, 0.0912], ["In", 0.2494, 0.7491, 0.0881], ["Ga", 0.4978, 0.0044, 0.0903], ["In", 0.7522, 0.2487, 0.0869], ["Ga", 0.4954, 0.5035, 0.0885], ["In", 0.7526, 0.7514, 0.0888], ["As", 0.1194, 0.3798, 0.049], ["As", 0.3947, 0.1272, 0.0402], ["As", 0.1107, 0.8698, 0.0429], ["As", 0.3828, 0.6264, 0.0424], ["As", 0.617, 0.3847, 0.045], ["As", 0.8827, 0.1217, 0.0406], ["As", 0.6202, 0.8911, 0.0495], ["As", 0.8975, 0.6287, 0.0486], ["Ga", 0.9924, 0.274, 0.0068], ["In", 0.2729, 0.9719, 0.005], ["Ga", 0.0063, 0.7398, 0.9944], ["In", 0.2312, 0.5085, 0.0001], ["Ga", 0.5121, 0.2657, 0.9977], ["In", 0.7254, 0.0188, 0.9949], ["Ga", 0.5135, 0.7602, 0.0081], ["In", 0.7318, 0.5422, 0.0083], ["Ta", 0.429, 0.9232, 0.6789], ["Ta", 0.8202, 0.5453, 0.6832], ["Ta", 0.8062, 0.1953, 0.8208], ["Ta", 0.6275, 0.1054, 0.7332], ["O", 0.0299, 0.7343, 0.7776], ["O", 0.3585, 0.4446, 0.6283], ["O", 0.6915, 0.4907, 0.7099], ["O", 0.1164, 0.6112, 0.6272], ["Ta", 0.8314, 0.0498, 0.6044], ["Ta", 0.3325, 0.506, 0.5212], ["Ta", 0.0635, 0.4201, 0.8582], ["O", 0.8189, 0.8205, 0.8975], ["O", 0.9702, 0.4695, 0.8159], ["O", 0.4111, 0.8515, 0.9753], ["O", 0.5097, 0.6013, 0.7145], ["O", 0.0935, 0.5818, 0.4501], ["O", 0.2298, 0.0153, 0.5613], ["O", 0.6639, 0.0668, 0.4611], ["Ta", 0.6703, 0.2307, 0.9216], ["O", 0.1466, 0.8068, 0.5809], ["O", 0.7333, 0.3787, 0.9316], ["O", 0.975, 0.0508, 0.5963], ["O", 0.7432, 0.4355, 0.5619], ["O", 0.0721, 0.1252, 0.874], ["O", 0.1091, 0.9824, 0.8049], ["O", 0.5958, 0.5956, 0.4668], ["O", 0.6729, 0.64, 0.568], ["Si", 0.0972, 0.9127, 0.9243], ["O", 0.7595, 0.012, 0.5537], ["Ta", 0.3695, 0.8547, 0.9198], ["Si", 0.3832, 0.6548, 0.7166], ["Si", 0.4113, 0.2366, 0.554], ["O", 0.1949, 0.8783, 0.4901], ["Ta", 0.0806, 0.8291, 0.8288], ["Ta", 0.5285, 0.609, 0.8864], ["O", 0.2215, 0.7514, 0.8185], ["O", 0.5888, 0.3029, 0.6332], ["Ta", 0.8236, 0.5932, 0.5702], ["O", 0.062, 0.2116, 0.9615], ["O", 0.2397, 0.5657, 0.5679], ["O", 0.3576, 0.9576, 0.6318], ["Ta", 0.8742, 0.4555, 0.9304], ["O", 0.829, 0.6022, 0.7876], ["O", 0.0589, 0.7871, 0.9394], ["Ta", 0.3351, 0.1444, 0.733], ["Ta", 0.2792, 0.6021, 0.8118], ["O", 0.34, 0.4373, 0.8052], ["O", 0.2651, 0.7333, 0.9102], ["O", 0.8333, 0.3822, 0.6644], ["O", 0.18, 0.0965, 0.4707], ["O", 0.0518, 0.7058, 0.8689], ["O", 0.3173, 0.997, 0.7159], ["O", 0.3093, 0.6344, 0.4913], ["Ta", 0.9781, 0.1591, 0.9188], ["O", 0.8198, 0.156, 0.9328], ["O", 0.9231, 0.7212, 0.5764], ["O", 0.416, 0.9777, 0.473], ["Ta", 0.483, 0.4053, 0.8205], ["O", 0.6186, 0.5201, 0.8371], ["O", 0.7996, 0.9065, 0.6348], ["O", 0.415, 0.624, 0.8421], ["O", 0.5571, 0.1426, 0.8944], ["O", 0.3496, 0.1675, 0.5175], ["O", 0.5518, 0.2196, 0.5496], ["O", 0.6686, 0.6578, 0.9031], ["Ta", 0.4282, 0.3149, 0.6468], ["O", 0.6346, 0.1624, 0.9768], ["O", 0.3363, 0.7318, 0.6166], ["O", 0.4885, 0.3884, 0.6947], ["O", 0.0889, 0.6652, 0.5161], ["O", 0.4826, 0.7686, 0.8974], ["O", 0.3929, 0.2129, 0.6025], ["O", 0.3353, 0.2303, 0.6855], ["Ta", 0.0756, 0.6692, 0.5721], ["O", 0.4743, 0.2508, 0.8311], ["O", 0.8263, 0.5912, 0.9538], ["O", 0.7742, 0.7078, 0.6918], ["O", 0.5718, 0.8438, 0.6618], ["O", 0.7901, 0.6028, 0.5081], ["O", 0.7116, 0.1249, 0.7812], ["Ta", 0.72, 0.8524, 0.6783], ["O", 0.107, 0.6232, 0.9751], ["O", 0.7797, 0.2055, 0.5054], ["O", 0.3397, 0.2641, 0.9055], ["O", 0.2822, 0.1166, 0.8383], ["O", 0.7793, 0.3511, 0.799], ["O", 0.9145, 0.3849, 0.9793], ["Ta", 0.2744, 0.5922, 0.6272], ["O", 0.3791, 0.8729, 0.5419], ["O", 0.6366, 0.6845, 0.9855], ["O", 0.6743, 0.2303, 0.7054], ["O", 0.1846, 0.5354, 0.8609], ["Ta", 0.1269, 0.1358, 0.8197], ["O", 0.5336, 0.3184, 0.9442], ["O", 0.2142, 0.177, 0.7653], ["O", 0.9449, 0.4252, 0.469], ["O", 0.6328, 0.3856, 0.5014], ["O", 0.2525, 0.4987, 0.9355], ["O", 0.0309, 0.5053, 0.9119], ["O", 0.2986, 0.5971, 0.6845], ["O", 0.6694, 0.8623, 0.8231], ["O", 0.3902, 0.9964, 0.8951], ["O", 0.4728, 0.5582, 0.9365], ["Ta", 0.6329, 0.5401, 0.5199], ["O", 0.8301, 0.5749, 0.6282], ["O", 0.8332, 0.5046, 0.8744], ["Ta", 0.7777, 0.0012, 0.4975], ["Ta", 0.1316, 0.6408, 0.914], ["Ta", 0.404, 0.1535, 0.8735], ["Ta", 0.7466, 0.7624, 0.9447], ["O", 0.9504, 0.5532, 0.7157], ["Ta", 0.7754, 0.4936, 0.8235], ["Ta", 0.6952, 0.2857, 0.5427], ["O", 0.1244, 0.9085, 0.8771], ["O", 0.3848, 0.4215, 0.4698], ["Ta", 0.7924, 0.9002, 0.8495], ["O", 0.748, 0.852, 0.4896], ["O", 0.6704, 0.8981, 0.9533], ["Ta", 0.0493, 0.5044, 0.5001], ["O", 0.4817, 0.1458, 0.7573], ["O", 0.8082, 0.1228, 0.6576], ["O", 0.978, 0.5166, 0.5544], ["O", 0.7706, 0.2191, 0.593], ["O", 0.9284, 0.0112, 0.4831], ["O", 0.1454, 0.3065, 0.8363], ["Ta", 0.7382, 0.2644, 0.651], ["O", 0.3924, 0.7887, 0.706], ["O", 0.1451, 0.5425, 0.7793], ["Ta", 0.9954, 0.5869, 0.771], ["O", 0.2205, 0.9411, 0.9456], ["O", 0.373, 0.3647, 0.5488], ["O", 0.7099, 0.9623, 0.7192], ["O", 0.9211, 0.8597, 0.8214], ["O", 0.523, 0.0489, 0.6903], ["O", 0.8629, 0.7975, 0.9816], ["O", 0.3434, 0.6401, 0.7618], ["O", 0.9991, 0.0018, 0.9354], ["O", 0.8121, 0.0604, 0.8539], ["O", 0.5533, 0.4282, 0.7683], ["Si", 0.5582, 0.4747, 0.7227], ["Ta", 0.2887, 0.8847, 0.5851], ["O", 0.3721, 0.37, 0.9874], ["Ta", 0.3913, 0.4111, 0.9323], ["O", 0.9615, 0.187, 0.808], ["O", 0.4686, 0.4378, 0.8781], ["O", 0.4828, 0.5532, 0.5379], ["Ta", 0.2869, 0.9963, 0.5049], ["O", 0.731, 0.2579, 0.8666], ["O", 0.1796, 0.4177, 0.5055], ["O", 0.9643, 0.3169, 0.892]]}, "structure_after_r2scan": {"lattice_angstrom": [[11.782, 0.0, 0.0], [0.0, 11.782, 0.0], [0.0, 0.0, 33.289]], "sites_fractional": [["Ga", 0.0369, 0.0272, 0.4442], ["In", 0.2702, 0.2658, 0.4603], ["Ga", 0.9973, 0.4846, 0.4164], ["In", 0.1958, 0.7271, 0.4532], ["Ga", 0.5172, 0.0044, 0.4345], ["In", 0.7383, 0.2299, 0.4399], ["Ga", 0.4754, 0.5053, 0.4349], ["In", 0.7326, 0.7049, 0.4515], ["As", 0.1342, 0.3485, 0.3951], ["As", 0.3903, 0.1425, 0.4009], ["As", 0.1117, 0.8712, 0.3999], ["As", 0.3675, 0.6446, 0.3981], ["As", 0.6078, 0.3706, 0.3997], ["As", 0.8976, 0.1307, 0.3979], ["As", 0.6185, 0.8521, 0.3992], ["As", 0.871, 0.6307, 0.3941], ["Ga", 0.0024, 0.2493, 0.3511], ["In", 0.2547, 0.0032, 0.3577], ["Ga", 0.9991, 0.7553, 0.3529], ["In", 0.2529, 0.5011, 0.3547], ["Ga", 0.4983, 0.25, 0.3523], ["In", 0.7503, 0.9941, 0.3569], ["Ga", 0.4958, 0.7466, 0.3531], ["In", 0.7415, 0.4937, 0.3532], ["As", 0.1151, 0.125, 0.3097], ["As", 0.385, 0.375, 0.3097], ["As", 0.1151, 0.625, 0.3097], ["As", 0.385, 0.875, 0.3097], ["As", 0.6151, 0.125, 0.3097], ["As", 0.885, 0.375, 0.3097], ["As", 0.6151, 0.625, 0.3097], ["As", 0.885, 0.875, 0.3097], ["Ga", 0.0, 0.0, 0.2654], ["In", 0.25, 0.25, 0.2654], ["Ga", 0.0, 0.5, 0.2654], ["In", 0.25, 0.75, 0.2654], ["Ga", 0.5, 0.0, 0.2654], ["In", 0.75, 0.25, 0.2654], ["Ga", 0.5, 0.5, 0.2654], ["In", 0.75, 0.75, 0.2654], ["As", 0.1151, 0.375, 0.2212], ["As", 0.385, 0.125, 0.2212], ["As", 0.1151, 0.875, 0.2212], ["As", 0.385, 0.625, 0.2212], ["As", 0.6151, 0.375, 0.2212], ["As", 0.885, 0.125, 0.2212], ["As", 0.6151, 0.875, 0.2212], ["As", 0.885, 0.625, 0.2212], ["Ga", 0.0, 0.25, 0.177], ["In", 0.25, 0.0, 0.177], ["Ga", 0.0, 0.75, 0.177], ["In", 0.25, 0.5, 0.177], ["Ga", 0.5, 0.25, 0.177], ["In", 0.75, 0.0, 0.177], ["Ga", 0.5, 0.75, 0.177], ["In", 0.75, 0.5, 0.177], ["As", 0.1151, 0.125, 0.1327], ["As", 0.385, 0.375, 0.1327], ["As", 0.1151, 0.625, 0.1327], ["As", 0.385, 0.875, 0.1327], ["As", 0.6151, 0.125, 0.1327], ["As", 0.885, 0.375, 0.1327], ["As", 0.6151, 0.625, 0.1327], ["As", 0.885, 0.875, 0.1327], ["Ga", 0.0004, 0.9984, 0.0877], ["In", 0.2568, 0.2424, 0.0877], ["Ga", 0.001, 0.4974, 0.0915], ["In", 0.2502, 0.7485, 0.0882], ["Ga", 0.5003, 0.0019, 0.0893], ["In", 0.7523, 0.2472, 0.0874], ["Ga", 0.4963, 0.5027, 0.0886], ["In", 0.7525, 0.7518, 0.0887], ["As", 0.1198, 0.3766, 0.0491], ["As", 0.392, 0.1217, 0.0394], ["As", 0.1103, 0.8661, 0.0421], ["As", 0.384, 0.6256, 0.0423], ["As", 0.6146, 0.3798, 0.0452], ["As", 0.8814, 0.1159, 0.0419], ["As", 0.6225, 0.8897, 0.0472], ["As", 0.8963, 0.6238, 0.049], ["Ga", 0.9929, 0.2651, 0.009], ["In", 0.2736, 0.9647, 0.0028], ["Ga", 0.0064, 0.7299, 0.9954], ["In", 0.2371, 0.5018, 0.0009], ["Ga", 0.5061, 0.2615, 0.9986], ["In", 0.7335, 0.0138, 0.9918], ["Ga", 0.5138, 0.7573, 0.0066], ["In", 0.7315, 0.5349, 0.0089], ["Ta", 0.4073, 0.9158, 0.6754], ["Ta", 0.805, 0.5385, 0.6812], ["Ta", 0.7861, 0.1678, 0.8205], ["Ta", 0.6026, 0.0963, 0.7309], ["O", 0.0187, 0.7148, 0.7781], ["O", 0.3362, 0.4397, 0.627], ["O", 0.6743, 0.4834, 0.7073], ["O", 0.1009, 0.6119, 0.625], ["Ta", 0.8129, 0.044, 0.6045], ["Ta", 0.3247, 0.5053, 0.5201], ["Ta", 0.0376, 0.4125, 0.8583], ["O", 0.8197, 0.8036, 0.8973], ["O", 0.9618, 0.4529, 0.809], ["O", 0.4157, 0.8424, 0.9704], ["O", 0.4955, 0.601, 0.7109], ["O", 0.0939, 0.5749, 0.4485], ["O", 0.2237, 0.0115, 0.5581], ["O", 0.6564, 0.0634, 0.4595], ["Ta", 0.6634, 0.2186, 0.9234], ["O", 0.1334, 0.8059, 0.5767], ["O", 0.7291, 0.3675, 0.9291], ["O", 0.9571, 0.0458, 0.5981], ["O", 0.7335, 0.4294, 0.56], ["O", 0.053, 0.1085, 0.8747], ["O", 0.1027, 0.9657, 0.8064], ["O", 0.589, 0.5912, 0.4659], ["O", 0.6628, 0.6331, 0.5681], ["Si", 0.0956, 0.8997, 0.9245], ["O", 0.7465, 0.0108, 0.5525], ["Ta", 0.3677, 0.8453, 0.9157], ["Si", 0.3682, 0.652, 0.7151], ["Si", 0.3999, 0.2353, 0.5529], ["O", 0.1833, 0.8784, 0.4876], ["Ta", 0.0725, 0.8095, 0.8302], ["Ta", 0.5295, 0.5988, 0.8838], ["O", 0.212, 0.7284, 0.8184], ["O", 0.5681, 0.3019, 0.6315], ["Ta", 0.8134, 0.5862, 0.5685], ["O", 0.0607, 0.1973, 0.9644], ["O", 0.2243, 0.562, 0.5656], ["O", 0.3503, 0.9527, 0.6261], ["Ta", 0.8723, 0.4391, 0.932], ["O", 0.8166, 0.5779, 0.7813], ["O", 0.0582, 0.7739, 0.9401], ["Ta", 0.3069, 0.1362, 0.7305], ["Ta", 0.2609, 0.5775, 0.808], ["O", 0.3199, 0.4132, 0.802], ["O", 0.2616, 0.7213, 0.909], ["O", 0.815, 0.3731, 0.6632], ["O", 0.1673, 0.0968, 0.4681], ["O", 0.0443, 0.692, 0.8701], ["O", 0.2891, 0.9941, 0.7086], ["O", 0.2971, 0.6328, 0.4905], ["Ta", 0.9729, 0.1462, 0.9223], ["O", 0.8135, 0.1329, 0.9362], ["O", 0.9089, 0.7167, 0.575], ["O", 0.4054, 0.9809, 0.4719], ["Ta", 0.4663, 0.4097, 0.8192], ["O", 0.6233, 0.5095, 0.8378], ["O", 0.7748, 0.9003, 0.633], ["O", 0.4126, 0.5805, 0.8351], ["O", 0.5482, 0.1396, 0.8949], ["O", 0.3327, 0.1724, 0.516], ["O", 0.5385, 0.2077, 0.5483], ["O", 0.664, 0.6459, 0.9046], ["Ta", 0.407, 0.3117, 0.6462], ["O", 0.631, 0.1546, 0.9775], ["O", 0.3219, 0.7279, 0.6145], ["O", 0.469, 0.3876, 0.6936], ["O", 0.0736, 0.6635, 0.5134], ["O", 0.473, 0.7553, 0.8887], ["O", 0.3749, 0.2116, 0.601], ["O", 0.3128, 0.2296, 0.6846], ["Ta", 0.0617, 0.6684, 0.5698], ["O", 0.4642, 0.2495, 0.8304], ["O", 0.8235, 0.5781, 0.9531], ["O", 0.7565, 0.6984, 0.6888], ["O", 0.5501, 0.8318, 0.6599], ["O", 0.778, 0.5992, 0.5073], ["O", 0.6841, 0.1201, 0.7776], ["Ta", 0.6975, 0.8426, 0.6766], ["O", 0.1093, 0.6129, 0.9761], ["O", 0.7672, 0.206, 0.5041], ["O", 0.336, 0.2574, 0.9051], ["O", 0.2659, 0.1158, 0.8393], ["O", 0.7618, 0.3297, 0.7997], ["O", 0.9074, 0.372, 0.9812], ["Ta", 0.2576, 0.5893, 0.6256], ["O", 0.3697, 0.8609, 0.5381], ["O", 0.6358, 0.676, 0.9856], ["O", 0.646, 0.2233, 0.7032], ["O", 0.1665, 0.5181, 0.857], ["Ta", 0.1114, 0.1195, 0.8208], ["O", 0.5296, 0.3111, 0.9453], ["O", 0.1876, 0.1608, 0.7647], ["O", 0.9397, 0.425, 0.4674], ["O", 0.6094, 0.3819, 0.5031], ["O", 0.2494, 0.4927, 0.9335], ["O", 0.0269, 0.4945, 0.9139], ["O", 0.2822, 0.5973, 0.6824], ["O", 0.6672, 0.7831, 0.825], ["O", 0.3873, 0.9865, 0.8904], ["O", 0.4674, 0.5544, 0.934], ["Ta", 0.6202, 0.5372, 0.5196], ["O", 0.8211, 0.5643, 0.6264], ["O", 0.8528, 0.4757, 0.8705], ["Ta", 0.7678, 0.997, 0.4964], ["Ta", 0.1304, 0.6279, 0.9158], ["Ta", 0.3971, 0.1508, 0.8711], ["Ta", 0.7458, 0.7524, 0.9454], ["O", 0.9405, 0.5444, 0.7106], ["Ta", 0.774, 0.4736, 0.821], ["Ta", 0.68, 0.28, 0.542], ["O", 0.1194, 0.8941, 0.8772], ["O", 0.3768, 0.423, 0.4687], ["Ta", 0.777, 0.8619, 0.8472], ["O", 0.7398, 0.848, 0.4888], ["O", 0.6704, 0.889, 0.9517], ["Ta", 0.0458, 0.4998, 0.4985], ["O", 0.4537, 0.1302, 0.7543], ["O", 0.784, 0.1163, 0.6571], ["O", 0.9698, 0.5133, 0.5525], ["O", 0.7512, 0.2138, 0.5926], ["O", 0.9171, 0.0106, 0.4812], ["O", 0.1119, 0.2929, 0.8368], ["Ta", 0.7156, 0.2593, 0.6503], ["O", 0.3735, 0.7872, 0.7071], ["O", 0.1365, 0.5254, 0.773], ["Ta", 0.9843, 0.5707, 0.7664], ["O", 0.2219, 0.9291, 0.9435], ["O", 0.3747, 0.3671, 0.5481], ["O", 0.6857, 0.9529, 0.7173], ["O", 0.9143, 0.8432, 0.8213], ["O", 0.5015, 0.0389, 0.6864], ["O", 0.8632, 0.788, 0.9811], ["O", 0.3307, 0.6262, 0.7598], ["O", 0.0003, 0.9884, 0.9384], ["O", 0.7571, 0.0216, 0.8439], ["O", 0.5365, 0.4342, 0.7672], ["Si", 0.5417, 0.474, 0.7207], ["Ta", 0.2805, 0.8766, 0.5806], ["O", 0.3687, 0.3685, 0.9866], ["Ta", 0.3894, 0.4059, 0.931], ["O", 0.9391, 0.1554, 0.8082], ["O", 0.4738, 0.4241, 0.8788], ["O", 0.4708, 0.562, 0.5368], ["Ta", 0.2724, 0.9987, 0.5016], ["O", 0.7412, 0.2285, 0.8696], ["O", 0.175, 0.4088, 0.5036], ["O", 0.9595, 0.3027, 0.898]]}, "definitions": "The barrier for holes is the channel's valence edge less the insulator's, and that for electrons is the insulator's conduction edge less the channel's. By our own rule, the glass's valence edge passes over one filled level for every 20 anions, which in oxides usually puts it 0.2 to 0.7 eV under the highest, and with nitrogen can put it further. Its conduction edge passes over up to as many empty levels that are spread over fewer than ten atoms.", "run_times": ["r²SCAN and HSE06 on the channel's crystal in our DFT code (8 atoms): 279 s on 16 vCPUs (AMD EPYC).", "melt, quench and vibrations of the glass with PET-MAD, 6 runs (100 atoms): 1,555 to 1,980 s each on 4 vCPUs (AMD EPYC).", "r²SCAN relaxation of the glass in our DFT code, 6 runs (100 atoms): 198 to 371 s each on 16 vCPUs (AMD EPYC, Intel Xeon).", "levels of the glass in our DFT code, once with HSE06 and twice with dielectric-dependent PBE0, 6 runs (100 atoms): 230 to 503 s each on 16 vCPUs (AMD EPYC, Intel Xeon).", "melt and quench of the insulator on the channel with PET-MAD, 10 runs (238 atoms): 548 to 1,627 s each on 16 vCPUs (AMD EPYC, Intel Xeon).", "r²SCAN relaxation of the stack in our DFT code, 10 runs (238 atoms): 249 to 848 s each on 16 vCPUs (AMD EPYC, Intel Xeon)."]}